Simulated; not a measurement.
{"formula": "Si3N4", "space_group": "P31c", "property": "electronic permittivity and Born charges", "method": {"name": "HSE06 perturbation theory, with the ions held, on the structure from r²SCAN", "program": "dft", "known_error": "In our tests of HSE06 on 19 crystals without moments, the electronic permittivity was typically 2% from the measured one, and at worst 35% too low."}, "notes": ["The indices and the reflectance, at normal incidence, hold well below the gap and above the vibrations, and the polarisability is by Clausius and Mossotti's relation. A single permittivity is a mean over directions, and the single index and the reflectance follow from the mean electronic permittivity. The principal indices are listed lowest first, and the birefringence is their spread.", "Tensors have x along a and y in the plane of a and b, and a Born tensor is that of the atom at its site's listed position, with a row for each direction of the field. An element's sites are numbered in the structure's order.", "The structure's stability wasn't tested in HSE06.", "The remaining notes are on the crystal's structure and ground state.", "The gap in r²SCAN is typically 20 to 30% too narrow, by our tests."], "values": {"electronic_permittivity": 3.94, "refractive_index": 1.99, "principal_refractive_indices": [1.978, 1.99, 1.99], "birefringence": 0.012, "reflectance_below_the_gap": 0.109, "electronic_polarisability_Å3_per_formula_unit": 8.64, "electronic_permittivity_tensor": [[3.96, 0, 0], [0, 3.96, 0], [0, 0, 3.91]], "born_charges_e": [{"site": "Si1", "mean": 3.35, "tensor": [[3.18, -0.02, 0.11], [-0.16, 3.61, 0.05], [0.26, 0.14, 3.27]]}, {"site": "Si2", "mean": 3.36, "tensor": [[3.38, 0.06, -0.39], [0, 3.31, -0.22], [-0.12, -0.04, 3.39]]}, {"site": "N1", "mean": -2.51, "tensor": [[-2.9, -0.08, 0], [0.08, -2.9, 0], [0, 0, -1.74]]}, {"site": "N2", "mean": -2.47, "tensor": [[-2.94, -0.07, 0], [0.07, -2.94, 0], [0, 0, -1.54]]}, {"site": "N3", "mean": -2.53, "tensor": [[-2.41, 0.53, -0.36], [0.44, -2.36, -0.29], [-0.35, -0.25, -2.83]]}, {"site": "N4", "mean": -2.52, "tensor": [[-2.65, 0.55, 0.4], [0.59, -2.15, 0.4], [0.41, 0.31, -2.75]]}]}, "measured": ["Measured on Si3N4 (amorphous): electronic permittivity 3.8.", "Measured on Si3N4 (P63/m): electronic permittivity 4.", "Measured on Si3N4 (amorphous): electronic permittivity 4.2.", "Measured: refractive index 2.1 (α, single crystal)."], "structure": {"cell": {"a": 7.752, "c": 5.619}, "sites": [["Si", "6c", 0.082, 0.5125, 0], ["Si", "6c", 0.0863, 0.8328, 0.2922], ["N", "2a", 0, 0, 0.2928], ["N", "2b", "1/3", "2/3", 0.9445], ["N", "6c", 0.0034, 0.6852, 0.0386], ["N", "6c", 0.0455, 0.3902, 0.2727]], "relaxed_in": "r²SCAN", "starting_structure": "a calculated one from the Materials Project"}, "ground_state": {"method": "r²SCAN", "program": "dft", "energy_above_hull_meV_per_atom": 0, "magnetic_order": "none"}, "notes_on_the_results": {"notes": ["The field's k-mesh was a little too coarse. So the response is corrected by two thirds of the change that r²SCAN shows from that mesh to a converged one, since HSE06's electronic permittivity changed by about that share in our tests. Uncorrected, its mean is 3.93."]}, "run_times": {"this_property": ["HSE06 single point (28 atoms, 12 k-points): 13 s on 16 vCPUs (AMD EPYC).", "HSE06 DFPT permittivity and Born charges with their ground state (28 atoms, 12 k-points): 2.0 min on 16 vCPUs (AMD EPYC).", "r²SCAN DFPT permittivity and Born charges with their ground state, 2 runs (28 atoms): 15 s (12 k-points) and 3.3 min (36 k-points, 4×4×4 k-mesh for the field's response in a reduced basis) on 16 vCPUs.", "Together these used 92 vCPU-minutes."]}}